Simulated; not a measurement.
{"formula": "Li2SeO4·H2O", "space_group": "P2_1", "property": "piezoelectric response", "method": {"name": "r²SCAN, from the Berry phases and stresses of strained cells, the Born charges and the vibrations at Γ, at 0 K", "program": "dft", "known_error": "In our tests of r²SCAN on three crystals like wurtzite, d₃₃ was 2 to 20% from the measured one, and a soft crystal's coefficients, or those whose electrons' and atoms' parts largely cancel, can be much further off."}, "notes": ["The H nuclei's zero-point motion is left out, and can change the response greatly where a hydrogen bond is short or a group of atoms turns easily.", "The coefficients are the independent ones of one domain, in Voigt's notation, with x along a and y in the plane of a and b. e is for a held strain, and d for a free crystal. Both change sign in the inverted crystal.", "The remaining notes are on the crystal's structure and ground state.", "The gap in r²SCAN is typically 20 to 30% too narrow, by our tests."], "caution": "Some of these results are doubtful; see the notes after them.", "values": {"largest_longitudinal_e_C_per_m2": null, "largest_longitudinal_d_pC_per_N": null, "largest_shear_d_pC_per_N": null, "size_of_hydrostatic_d_pC_per_N": null, "largest_longitudinal_g_mV_m_per_N": null, "largest_thickness_coupling_k2_percent": null, "largest_shear_thickness_coupling_k2_percent": null, "largest_clamped_film_e31f_C_per_m2": null, "largest_harvesting_figure_GPa": null, "e_C_per_m2": null, "d_pC_per_N": null}, "structure": {"cell": {"a": 5.568, "b": 4.955, "c": 8.501, "beta": 107.4}, "sites": [["Li", "2a", 0.058, 0, 0.3989], ["Li", "2a", 0.1823, 0.4905, 0.0023], ["H", "2a", 0.4462, 0.0901, 0.3113], ["H", "2a", 0.4775, 0.1834, 0.4863], ["Se", "2a", 0.2175, 0.9916, 0.7931], ["O", "2a", 0.0564, 0.8702, 0.6121], ["O", "2a", 0.1089, 0.8613, 0.9366], ["O", "2a", 0.1736, 0.3209, 0.7909], ["O", "2a", 0.4163, 1.0303, 0.4127], ["O", "2a", 0.4862, 0.4131, 0.1726]], "relaxed_in": "r²SCAN", "starting_structure": "a calculated one from the Materials Project"}, "ground_state": {"method": "r²SCAN", "program": "dft", "energy_above_hull_meV_per_atom": 6, "magnetic_order": "none"}, "notes_on_the_results": {"notes": ["The numbers that follow are only as calculated, and are too unsure to count as results. A small error in the forces would change the coefficients e by more than a quarter, mostly through the vibration at 63 cm⁻¹. That vibration's kinetic energy is 81% O.", "Piezoelectric stress coefficients, with x along a and y in the plane of a and b: e₁₄ = 0.05, e₁₆ = −0.05, e₂₁ = 0.23, e₂₂ = 0.51, e₂₃ = 0.26, e₂₅ = 0.02, e₃₄ = −0.14 and e₃₆ = −0.03 C/m². Strain coefficients, for a free crystal, as calculated but too unsure to count: d₁₄ = 1.9, d₁₆ = −4.5, d₂₁ = 2.7, d₂₂ = 10.0, d₂₃ = 2.7, d₂₅ = 0.3, d₃₄ = −5.5 and d₃₆ = −2.5 pC/N.", "Elastic constants, with the atoms free and no field: C₁₁ = 40.2, C₁₂ = 7.6, C₁₃ = 15.3, C₂₂ = 46.0, C₂₃ = 9.9, C₃₃ = 44.8, C₄₄ = 26.1, C₅₅ = 18.3, C₆₆ = 11.7, C₁₅ = −0.7, C₂₅ = 1.5, C₃₅ = 1.6 and C₄₆ = −0.1 GPa.", "The longitudinal e is largest in size along b, at +0.51 C/m². Of that, −0.26 comes from the electrons with the atoms held, and +0.77 from the atoms' shifts, to which the vibration at 63 cm⁻¹ (81% O, by kinetic energy) gives +0.44.", "The coupling k² of a plate's longitudinal thickness vibration is too unsure to count as a result, since a strain or a vibration is so soft that a small error in its stiffness would change it by more than a quarter. A shear thickness vibration's k² is up to 2.5%, with the normal along (x, y, z) = (−0.16, 0.88, 0.45). Its motion is along (x, y, z) = (−0.09, −0.53, 0.84), with an e of 0.16 C/m² in size and a stiffness at zero field of 20.2 GPa. The static permittivity along that normal is 5.5.", "In a film that its substrate holds in the plane, the transverse coefficient e₃₁,f, which is the charge on its faces for a stretch in the plane, is up to 0.37 C/m² in size, with the film's normal along (x, y, z) = (−0.09, 0.66, 0.74). With that normal, e₃₁,f is +0.37 C/m² for a stretch along (x, y, z) = (−0.07, 0.74, −0.67), against +0.13 for one across that. Of the +0.37, −0.13 comes from the electrons with the atoms held, and +0.50 from the atoms' shifts, to which the vibration at 63 cm⁻¹ (81% O, by kinetic energy) gives +0.28. Its square over the permittivity is too unsure to count as a result, since a small error in the forces would change that by more than a quarter.", "The strain coefficients d are too unsure to count one by one, since together they would change by more than a quarter with C₁₁, C₂₂, … C₆₆ each 1 GPa stiffer and the vibrations stiffer by their likely error. Most of that change comes from the vibrations, the lowest of which is at 63 cm⁻¹. So stiffened, the largest longitudinal d would be 6.8 pC/N. A plate's largest voltage coefficient g is less sensitive, and is 172 mV m/N in size, with the field along b. The largest shear coefficient is less sensitive, and is 7.0 pC/N in size, with the field along (x, y, z) = (−0.19, 0.86, 0.48). The hydrostatic coefficient is too unsure to count as a result, since a small error in the forces would change it by more than a quarter. The least principal strain coefficient for a field along the polar axis is too unsure to count as a result, since a small error in the forces would change it by more than a quarter.", "Without the outer atoms of its molecular groups or complex anions, the crystal is within 0.2 Å of having an inversion centre. So the effect rests on the orientation that those have here.", "Those oversensitive figures came out as follows: the longitudinal k² 9.8%, e₃₁,f²/ε 3.2 GPa, the largest longitudinal d 10.0 pC/N, the hydrostatic coefficient 15.5 pC/N and the least principal strain coefficient 2.5 pC/N."]}, "run_times": {"this_property": ["r²SCAN DFPT Γ-point phonons, permittivity and Born charges with their ground state (20 atoms, 36 k-points, further k-points of its own for the field's response): 64 s on 16 vCPUs (Intel Xeon).", "r²SCAN single point with Berry-phase polarisation, 5 runs (20 atoms, 75 k-points): 25 to 27 s each on 4 vCPUs (Intel Xeon), summing to 2.1 min.", "r²SCAN single point with Berry-phase polarisation, 4 runs (20 atoms, 75 k-points): 4 to 19 s each on 16 vCPUs, summing to 33 s.", "Together these used 34 vCPU-minutes."]}}